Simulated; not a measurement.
{"formula": "BiI3", "space_group": "P-31m", "property": "electronic permittivity and Born charges", "method": {"name": "HSE06 perturbation theory, with the ions held, on the structure from r²SCAN+rVV10", "program": "dft", "known_error": "In our tests of HSE06 on 19 crystals without moments, the electronic permittivity was typically 2% from the measured one, and at worst 35% too low."}, "notes": ["The indices and the reflectance, at normal incidence, hold well below the gap and above the vibrations, and the polarisability is by Clausius and Mossotti's relation. A single permittivity is a mean over directions, and the single index and the reflectance follow from the mean electronic permittivity. The principal indices are listed lowest first, and the birefringence is their spread.", "Tensors have x along a and y in the plane of a and b, and a Born tensor is that of the atom at its site's listed position, with a row for each direction of the field.", "The structure's stability wasn't tested in HSE06.", "The remaining notes are on the crystal's structure and ground state.", "Without spin–orbit coupling, the gap in r²SCAN+rVV10 of a compound of Pb, Bi or Po can be far wider than the real one, as it is in PbTe and Bi₂Te₃.", "With spin–orbit coupling a gap in r²SCAN+rVV10 is usually too narrow, so it needn't be nearer the real one than the gap without."], "caution": "Some of these results are doubtful; see the notes after them.", "values": {"electronic_permittivity": 5.98, "refractive_index": 2.45, "principal_refractive_indices": [2.218, 2.552, 2.552], "birefringence": 0.334, "reflectance_below_the_gap": 0.176, "electronic_polarisability_Å3_per_formula_unit": 25.6, "electronic_permittivity_tensor": [[6.51, 0, 0], [0, 6.51, 0], [0, 0, 4.92]], "born_charges_e": [{"site": "Bi", "mean": 4.63, "tensor": [[5.58, 0, 0], [0, 5.58, 0], [0, 0, 2.72]]}, {"site": "I", "mean": -1.54, "tensor": [[-0.9, 0, 0.89], [0, -2.82, 0], [0.62, 0, -0.91]]}]}, "measured": ["Measured on BiI3 (R-3): electronic permittivity 6.4 (along c).", "Measured on BiI3 (R-3): electronic permittivity 7.1 (in the basal plane).", "Measured on BiI3 (R-3): refractive index 3.13 (single crystal, at 1000 nm).", "Measured on BiI3 (R-3): size of the birefringence 0.22 (single crystal, at 1200 nm, 295 K, uniaxial negative)."], "structure": {"cell": {"a": 7.532, "c": 7.001}, "sites": [["Bi", "2c", "1/3", "2/3", 0], ["I", "6k", 0.3336, 0, 0.2572]], "relaxed_in": "r²SCAN+rVV10", "starting_structure": "a calculated one from the Materials Project"}, "ground_state": {"method": "r²SCAN+rVV10", "program": "dft", "energy_above_hull_meV_per_atom": 0, "magnetic_order": "none"}, "notes_on_the_results": {"notes": ["Spin–orbit coupling more than halves the gap in r²SCAN+rVV10, so these values, which leave it out, may be far off."]}, "run_times": {"this_property": ["HSE06 single point (8 atoms, 3×3×3 k-mesh): 10 s on 16 vCPUs (AMD EPYC).", "HSE06 DFPT permittivity and Born charges with their ground state (8 atoms, 3×3×3 k-mesh, further k-points of its own for the field's response): 82 s on 32 vCPUs (Intel Xeon).", "Together these used 46 vCPU-minutes."]}}